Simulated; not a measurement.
{"material": "amorphous Ti₆₀Zr₄₀ oxide", "nominal_atomic_percent": {"O": 66.67, "Ti": 20.0, "Zr": 13.33}, "how_its_cells_were_made": "The learned potential PET-MAD-S 1.6 cooled 6 melts of about 100 atoms (starting temperature 3300 to 3900 K) at 73 to 85 K/ps, with its pressure corrected to DFT's, to 45% of their starting temperature, and then to 300 K in a few ps. VASP, in r²SCAN+rVV10 without spin, then relaxed each glass's atoms and volume at 0 K. Springs kept the hot anions from pairing. So fast a quench leaves more disorder than a real glass has, and the composition may really crystallise or unmix.", "cell": "Number 5 of 6. One cell's values scatter about the glass's.", "atoms_in_the_cell": {"O": 68, "Ti": 20, "Zr": 14}, "structure": {"method": "A learned potential's quench, last relaxed in r²SCAN+rVV10 by our DFT code.", "cubic_cell_side_angstrom": 10.632, "positions_angstrom": {"O": [[3.78, 2.13, 3.91], [3.8, 5.85, 8.18], [4.36, 2.91, 6.33], [3.93, 5.59, 5.4], [1.4, 1.02, 4.04], [4.61, 1.07, 1.82], [9.02, 3.85, 3.63], [1.83, 7.13, 8.85], [2.52, 10.62, 6.83], [10.02, 6.64, 10.51], [0.28, 8.95, 1.14], [3.11, 9.71, 3.92], [10.35, 1.74, 7.33], [2.76, 3.23, 8.59], [8.66, 9.54, 4.25], [9.03, 3.92, 6.66], [4.93, 8.83, 0.74], [3.91, 3.33, 0.6], [9.37, 2.76, 1.32], [8.04, 9.34, 1.34], [6.55, 6.89, 2.11], [8.48, 6.07, 7.93], [8.14, 8.07, 6.14], [5.47, 7.74, 8.4], [4.99, 0.31, 5.69], [0.22, 4.92, 8.64], [0.15, 7.62, 7.02], [9.39, 0.5, 9.98], [0.37, 8.8, 3.87], [0.24, 9.84, 6.33], [1.74, 1.97, 1.7], [5.21, 8.3, 5.6], [1.28, 6.52, 2.88], [3.27, 9.26, 9.22], [6.07, 3.18, 3.73], [5.99, 9.46, 3.33], [7.54, 1.52, 2.48], [3.65, 7.22, 2.79], [0.67, 9.43, 9.26], [7.31, 1.03, 5.3], [1.64, 5.02, 6.6], [0.58, 4.41, 1.8], [4.53, 1.02, 8.6], [1.0, 3.91, 4.18], [2.96, 8.11, 6.64], [1.97, 2.34, 6.21], [9.86, 1.68, 4.92], [8.02, 1.39, 7.95], [2.48, 10.16, 1.45], [6.31, 5.94, 6.88], [6.24, 0.3, 10.41], [10.23, 0.44, 2.18], [8.66, 5.18, 1.43], [8.01, 8.33, 9.44], [1.85, 4.76, 10.41], [3.58, 4.38, 2.99], [8.66, 3.61, 9.39], [6.87, 5.97, 10.19], [6.26, 3.73, 1.29], [4.3, 5.9, 0.36], [2.26, 7.44, 0.66], [2.35, 1.03, 10.0], [0.39, 2.53, 10.09], [9.26, 7.42, 2.45], [6.87, 3.19, 6.31], [5.97, 3.92, 8.81], [6.93, 9.62, 7.46], [9.94, 6.47, 4.97]], "Ti": [[7.27, 4.53, 7.67], [8.58, 2.13, 6.24], [2.09, 5.03, 8.37], [7.26, 7.58, 7.84], [2.81, 0.82, 2.89], [5.74, 2.17, 5.25], [0.73, 7.82, 10.25], [9.52, 9.35, 2.62], [4.56, 6.69, 6.59], [2.34, 2.86, 10.42], [7.93, 3.37, 2.21], [1.5, 8.88, 7.6], [9.56, 2.08, 8.95], [3.43, 1.78, 7.45], [5.67, 4.69, 10.44], [0.75, 1.02, 5.87], [4.73, 3.02, 2.41], [5.24, 7.99, 2.37], [9.92, 8.37, 5.43], [3.75, 9.59, 5.66]], "Zr": [[3.9, 7.41, 9.62], [10.2, 5.56, 6.83], [2.78, 3.92, 5.03], [2.58, 5.51, 1.64], [0.63, 0.32, 0.4], [8.06, 7.18, 0.74], [6.87, 9.61, 5.37], [1.95, 8.44, 2.62], [10.13, 4.48, 10.63], [6.56, 0.08, 1.81], [7.65, 10.35, 9.15], [0.05, 2.47, 3.04], [10.06, 5.64, 3.09], [4.1, 10.63, 10.34]]}}, "density": {"method": "The volume that VASP's r²SCAN+rVV10 gave after the learned potential's quench.", "known_error": "It was 4% from the measured density (root mean square) in 45 oxide glasses and dense films.", "g_per_cm3": 4.59}, "thermal_conductivity": {"method": "Calculated by the harmonic theory of Allen and Feldman, in r²SCAN+rVV10 without spin, by our plane-wave PAW DFT code. That relaxed the cell's atoms again at its volume, to 0.003 eV/Å, and found its force constants by perturbation theory, at 500 eV and Γ. They were interpolated to 4×4×4 wavevectors, with the long-ranged forces of the Born charges. A mode's diffusivity sums its couplings to the others by the heat flux, and we gave that sum's delta function a Gaussian's standard deviation of 1.2 meV, which is four spacings of the lower half of the modes. The modes have Bose–Einstein statistics, and the structure is frozen at every temperature. Anharmonicity, the long free paths of sound waves, any electrons' heat and a film's interfaces are left out.", "known_error": "It usually reads low, and it failed its check on films. For about 55 bulk oxide glasses at room temperature, it gave a median 0.8 of the measured value, and 0.65 to 1.1 for eight in ten. About a quarter of those were measured as diffusivities, which we multiplied by our own heat capacities. For 19 oxide and nitride films the median was 0.8 too, but that range was 0.5 to 1.6, and it predicted the changes between one laboratory's films no better than assuming none. In–Zn and In–Ga–Zn oxides read 0.45 to 0.75, and no oxide of Hf or Zr could be checked. Other temperatures are nearly unchecked, and the cold values can be much lower still, as Si₃N₄'s was at 100 K.", "at_300_k_w_per_m_k": 1.1, "along_x_y_and_z_at_300_k_w_per_m_k": [1.12, 1.1, 1.08], "by_temperature_w_per_m_k": {"100 K": 0.488, "150 K": 0.721, "200 K": 0.892, "250 K": 1.01, "300 K": 1.1, "400 K": 1.21, "500 K": 1.27, "600 K": 1.3}}, "dielectric_response": {"method": "Perturbation theory in r²SCAN+rVV10 by our DFT code, on a shifted 2×2×2 mesh, with the ions' part from the harmonic modes at Γ. One soft mode can dominate that part in a cell.", "known_error": "These weren't themselves checked against measurements. In 356 oxide cells both constants were a median 2% above those of a method in VASP, whose static constant erred by about 25% against measured oxides. That one was 1.6 to 1.8 times too high for five of nine films with much La or Zr, and only 0.4 to 0.6 of the four highest measured constants, those of Nb₂O₅, SrTa₂O₆, LaLuO₃ and a bismuth borate.", "electronic_dielectric_constant": 5.19, "static_dielectric_constant": 25.3, "mean_born_charges_e": {"O": -2.6, "Ti": 5.08, "Zr": 5.4}}, "run_times": ["r²SCAN+rVV10 relaxation, perturbation theory with a field and Allen–Feldman sums in our DFT code (102 atoms): 572 s on 16 vCPUs (AMD EPYC)."]}